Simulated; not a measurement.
{"formula": "WRh4Pt4", "space_group": "P1", "property": "relaxed structure and formation energy", "method": {"name": "r²SCAN", "program": "dft", "known_error": "On alloys and other crystals with few anions or none in our tests, it missed measured formation enthalpies by 0.05 eV per atom and volumes by 1.5% on average. Its competing phases and elements may have used any of our builds. Put on one zero, their energies agreed within 0.13 meV per atom in nine of ten, but about one magnetic run in fifty ended in another state."}, "notes": ["A learned potential took the relaxation's first steps, and DFT finished it. No distortion of lower symmetry was looked for, except any that an order of spins or orbitals brings, so the crystal may be unstable against one.", "The values with spin–orbit coupling rest on a further run, with no atom moved. All the others leave it out.", "The hull is built from a list of measured and predicted phases of these elements, in the same method. Most of those were relaxed by a learned potential and then loosely by DFT, which in a few left the potential's cell as it was.", "In our tests the cohesive energies of 22 transition metals missed by 0.4 eV per atom on average, and a compound carries its elements' errors in proportion.", "The states at the Fermi level are averaged over about 0.1 eV.", "A label such as Rh1 counts that element's sites, in the structure's order.", "The formation energy is relative to bcc W, fcc Rh and fcc Pt."], "values": {"formation_energy_eV_per_atom": -0.175, "energy_above_hull_meV_per_atom": 39, "cohesive_energy_eV_per_atom": 6.0, "band_gap_eV": 0.0, "states_at_fermi_level_per_eV_per_atom": 1.02, "unenhanced_sommerfeld_coefficient_mJ_per_K2_per_mol_of_atoms": 2.41, "density_g_per_cm3": 17.42, "volume_Å3_per_atom": 14.57, "magnetic_order": "none", "formation_energy_with_spin_orbit_eV_per_atom": -0.169, "band_gap_with_spin_orbit_eV": 0.0, "states_at_fermi_level_with_spin_orbit_per_eV_per_atom": 1.01, "dimensions_of_bonding": 3, "is_polar": true, "nearest_neighbours_Å": {"W–Rh": 2.65, "Rh–Pt": 2.67}, "neighbours": {"W": "5 Rh at 2.65 to 2.74 Å and 7 Pt at 2.71 to 2.78 Å [cuboctahedron]", "Rh1, Rh2 and Rh4": "5 Rh at 2.69 to 2.79 Å, 1 W at 2.65 to 2.72 Å and 6 Pt at 2.70 to 2.83 Å [cuboctahedron]", "Rh3": "7 Pt at 2.67 to 2.83 Å, 2 W at 2.68 and 2.74 Å and 3 Rh (1 at 2.69, 1 at 2.70 and 1 at 2.79 Å) [cuboctahedron]", "Pt1, Pt3 and Pt4": "6 Rh at 2.67 to 2.81 Å, 4 Pt at 2.72 to 2.80 Å and 2 W at 2.71 to 2.78 Å [cuboctahedron]", "Pt2": "7 Rh at 2.71 to 2.83 Å, 4 Pt (2 at 2.72, 1 at 2.73 and 1 at 2.80 Å) and 1 W at 2.73 Å [cuboctahedron]"}, "lowest_mixture_of_other_formulas": [{"formula": "WRh2Pt6", "space_group": "P4_2/mnm", "share_of_atoms": 0.5, "formation_energy_eV_per_atom": -0.237, "structure_is_by_analogy": true}, {"formula": "WRh5Pt2", "space_group": "I4/mmm", "share_of_atoms": 0.444, "formation_energy_eV_per_atom": -0.213, "structure_is_by_analogy": true}, {"formula": "Rh", "share_of_atoms": 0.056}], "energy_above_that_mixture_meV_per_atom": 39}, "structure": {"cell": {"a": 4.756, "b": 4.759, "c": 6.109, "alpha": 82.66, "beta": 74.87, "gamma": 80.51}, "sites": [["W", "1a", 0, 0, 0], ["Rh", "1a", 0.1139, 0.2208, 0.5607], ["Rh", "1a", 0.6831, 0.3147, 0.3298], ["Rh", "1a", 0.7914, 0.5435, 0.8939], ["Rh", "1a", 0.8958, 0.7697, 0.4394], ["Pt", "1a", 0.2236, 0.4429, 0.1096], ["Pt", "1a", 0.333, 0.6686, 0.666], ["Pt", "1a", 0.4538, 0.8829, 0.2212], ["Pt", "1a", 0.5648, 0.103, 0.7742]], "relaxed_in": "r²SCAN", "before_relaxation": {"source": "a calculated one from the Alexandria database", "space_group": "P1", "cell": {"a": 4.798, "b": 4.805, "c": 6.162, "alpha": 82.64, "beta": 74.87, "gamma": 80.43}, "sites": [["W", "1a", 0, 0, 0], ["Rh", "1a", 0.1139, 0.2203, 0.5605], ["Rh", "1a", 0.6815, 0.3165, 0.3291], ["Rh", "1a", 0.7906, 0.5455, 0.8931], ["Rh", "1a", 0.8949, 0.7709, 0.4394], ["Pt", "1a", 0.2226, 0.4435, 0.1095], ["Pt", "1a", 0.3331, 0.669, 0.6668], ["Pt", "1a", 0.4521, 0.8834, 0.2213], ["Pt", "1a", 0.5642, 0.1047, 0.7747]]}}, "notes_on_the_results": {"notes": ["Another structure of this formula, one built by analogy with a form of WPd₄Pt₄, in space group I4/mmm, lies 33 meV per atom below the crystal. That structure has a formation energy of −0.208 eV per atom and 14.6 Å³ per atom, and is listed with 9 atoms in its primitive cell. On its own mesh of k-points, that structure's gap is zero in r²SCAN.", "No lower state came from starting with parallel or opposed spins."]}, "run_times": {"relaxation_and_ground_state": ["The learned potential PET-MAD, first guess at the structure, which DFT may not use (9 atoms): 16 s on 4 vCPUs (AMD EPYC).", "r²SCAN single point (9 atoms, 75 k-points, spin-polarised): 60 s on 4 vCPUs (Intel Xeon).", "r²SCAN single point, 21 runs (9 atoms): from 8 s (280 k-points, light settings) to 58 s (280 k-points, spin-polarised, light settings) on 16 vCPUs, summing to 8.9 min.", "r²SCAN relaxation, 2 runs (9 atoms): 45 s (300 k-points, 5 steps) and 52 s (756 k-points, 4 steps) on 16 vCPUs (Intel Xeon).", "r²SCAN single point with band energies (9 atoms, 320 k-points, bands at 874 k-points): 63 s on 16 vCPUs (Intel Xeon).", "r²SCAN single point with density of states (9 atoms, 144 k-points, 1,152-point k-mesh for the density of states): 42 s on 16 vCPUs (Intel Xeon).", "r²SCAN+SOC single point with density of states (9 atoms, 144 k-points, 1,152-point k-mesh for the density of states): 1.9 min on 16 vCPUs (Intel Xeon).", "Together these used 3.8 vCPU-hours."]}}